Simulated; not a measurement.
{"formula": "CoAsP", "space_group": "P2_1", "property": "effective masses", "method": {"name": "r²SCAN without spin–orbit coupling or phonons, as the bare bands' conductivity masses, averaged over each edge's carriers at 300 K", "program": "The DFT code and BoltzTraP2 26.3.1", "known_error": "We have no test on the edges of a gap that may lie between d levels, whose masses depend strongly on the functional."}, "notes": ["A carrier's mass is the harmonic mean over directions.", "The distance to the next band is the least at one k-point, among the states within 0.1 eV of the edge.", "Coordinates of k are in the reciprocal axes of the conventional cell.", "The remaining notes are on the crystal's structure and ground state.", "r²SCAN puts the magnetic metals Cr, Fe and Co too low in energy beside many of their compounds, so one that has been made can seem unstable, most of all where that element is among its competing phases."], "caution": "The crystal's structure or ground state is in some doubt; see the notes after the results.", "values": {"electron_mass_mₑ": 1.0, "electron_masses_by_direction_mₑ": {"at 9° from the normal to the ab plane": 0.65, "at 9° from a": 0.99, "along b": 2.6}, "electron_density_of_states_mass_mₑ": 2.8, "effective_density_of_conduction_states_at_300_K_per_cm3": 1.2e+20, "conduction_bottom_at": "zone-boundary point k = (0.5, 0, 0)", "distance_to_the_next_conduction_band_eV": 0.0, "hole_mass_mₑ": 0.63, "hole_masses_by_direction_mₑ": {"at 6° from [101]": 0.37, "along b": 0.83, "at 5° from [10−1]": 1.1}, "hole_density_of_states_mass_mₑ": 1.6, "effective_density_of_valence_states_at_300_K_per_cm3": 4.9e+19, "valence_top_at": "near k = (0.19, 0, 0.33)", "distance_to_the_next_valence_band_eV": 0.4}, "structure": {"cell": {"a": 5.711, "b": 5.685, "c": 5.768, "beta": 115.26}, "sites": [["Co", "2a", 0.2199, 0, 0.4739], ["Co", "2a", 0.2375, 0.5028, 0.9556], ["As", "2a", 0.1601, 0.8756, 0.0712], ["As", "2a", 0.342, 0.3761, 0.3869], ["P", "2a", 0.1568, 0.6385, 0.5752], ["P", "2a", 0.3467, 0.1347, 0.8811]], "relaxed_in": "r²SCAN", "starting_structure": "a calculated one from the Alexandria database"}, "ground_state": {"method": "r²SCAN", "program": "dft", "energy_above_hull_meV_per_atom": 30, "magnetic_order": "none"}, "notes_on_the_results": {"notes": ["The valence band comes within 0.02 eV of its top at the zone-boundary point k = (0.5, 0, 0) too.", "The remaining notes are on the crystal's structure and ground state.", "The crystal lies 30 meV per atom above another structure of this formula, one from Alexandria in space group P2_1/c.", "In r²SCAN, a gap as narrow as this crystal's is often half the real one, or less."]}, "run_times": {"this_property": ["r²SCAN single point with band energies, 5 runs (12 atoms, 150 k-points): from 20 s (bands at 96 k-points) to 32 s (bands at 320 k-points) on 16 vCPUs (AMD EPYC), summing to 2.2 min.", "r²SCAN single point with band energies (12 atoms, 150 k-points, bands at 1 k-point): 26 s on 4 vCPUs (Intel Xeon).", "BoltzTraP2, band interpolation and Boltzmann transport (12 atoms, 4 bands, 606 irreducible k-points): 5 s on 4 vCPUs (AMD EPYC).", "Together these used 38 vCPU-minutes."]}}